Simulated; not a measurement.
{"formula": "Mo2AlC", "space_group": "P6_3/mmc", "property": "plasma frequency and Fermi velocity", "method": {"name": "r²SCAN", "program": "The DFT code and BoltzTraP2 26.3.1", "known_error": "In our tests on 28 metals, its plasma frequencies missed the measured ones by 13% in the median and were mostly too high, most of all in the magnets Fe and FeSn, at 1.7 and 2.6 times the measured."}, "notes": ["BoltzTraP2 interpolated the bands from 2648 irreducible k-points. The sums over the Fermi surface are at 300 K, without spin–orbit coupling. The plasma frequency is Drude's, unscreened. All electrons are taken to have one mean free path λ, which isn't calculated. Correlations that make electrons heavier are left out."], "structure": {"cell": {"a": 3.011, "c": 13.454}, "sites": [["Mo", "4f", "1/3", "2/3", 0.5893], ["Al", "2c", "1/3", "2/3", 0.25], ["C", "2a", 0, 0, 0]], "relaxed_in": "r²SCAN", "starting_structure": "a calculated one, made by putting other elements into a structure from the Materials Project or the Crystallography Open Database and relaxing it with the learned potential PET-OMat"}, "values": {"plasma_frequency_eV": 5.0, "rms_fermi_velocity_1e5_m_per_s": 5.42, "resistivity_times_mean_free_path_1e-16_ohm_m2": 11.1, "lowest_plasma_frequency_eV": 3.35, "highest_plasma_frequency_eV": 5.64, "resistivity_times_mean_free_path_along_best_axis_1e-16_ohm_m2": 8.95, "resistivity_times_mean_free_path_along_worst_axis_1e-16_ohm_m2": 21.4}, "ground_state": {"method": "r²SCAN", "program": "dft", "energy_above_hull_meV_per_atom": 65, "magnetic_order": "none"}, "notes_on_the_results": {"notes": ["The plasma frequency is 5.64 eV in the ab plane and 3.35 along c, with a root mean square of 5.00. On their own k-mesh, these sums have 0.43 states per eV and atom at the Fermi level.", "The resistivity times λ is 8.95 × 10⁻¹⁶ Ω m² in the ab plane and 21.4 along c, with a harmonic mean of 11.1."]}, "run_times": {"this_property": ["r²SCAN single point with band energies, 2 runs (8 atoms, 507 k-points): 14 s (bands at 81 k-points) and 18 s (bands at 156 k-points) on 4 vCPUs (AMD EPYC).", "r²SCAN single point with band energies, 8 runs (8 atoms, 507 k-points): from 7 s (bands at 364 k-points) to 15 s (bands at 1,324 k-points) on 16 vCPUs (AMD EPYC), summing to 85 s.", "BoltzTraP2, band interpolation and Boltzmann transport, 5 runs (8 atoms, 6 bands): from 9 s (156 irreducible k-points) to 97 s (2,648 irreducible k-points) on 4 vCPUs (AMD EPYC), summing to 2.4 min.", "Together these used 35 vCPU-minutes."]}}